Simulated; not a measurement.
{"formula": "Si3N4", "crystal": "β-Si3N4", "space_group": "P6_3/m", "property": "how much a point defect lowers the lattice thermal conductivity", "of": {"defect": "P on N's site", "site": "6h (0.3303, 0.299, 0.25)", "charge": 1, "unpaired_electrons": 1, "guest's_distance_from_that_site_in_r²SCAN_Å": 0.17, "masses_amu": {"P": 31.0, "N": 14.0}, "1e20_per_cm3_as_percent_of_the_atoms": 0.1}, "series": ["Defects on N's site in β-Si3N4, at a charge of +1, as scatterers of heat", "P on N's site in β-Si3N4, at each charge, as a scatterer of heat", "P on N's site in different crystals, at a charge of +1, as a scatterer of heat"], "method": {"programs": "VASP 6.6.1 for the forces, phono3py 4.13 for three-phonon scattering and the Boltzmann equation, FourPhonon 1.3 for four-phonon scattering, and our own scripts for the sum over the three lowest branches, isotope scattering (by Tamura's formula), relaxations, force constants and T-matrix", "steps": ["The defect's spin and starting structure were taken from a separate search of ours in VASP, among several structures. By that search's energies in r²SCAN, set against HSE06's band edges, this is its stable charge for Fermi levels from 0.04 to 0.97 eV above the valence-band top, in a gap of 5.77 eV.", "It was relaxed in r²SCAN in supercells of 84 and 210 sites, and from r²SCAN's structure in HSE06 and in PBEsol in 84, each at that method's own lattice constants, in a uniform background charge, with its spin held. Its distances and stretching constants are given for the large supercell in r²SCAN, and for the small one in the other two. ", "In each of those, force constants were calculated for the guest and its first neighbours, and for any far-moved or spin-bearing atoms and their neighbours, by moves of ±0.02 Å, with symmetry used for equivalent atoms. In r²SCAN's small supercell that was done for the nearest 17 atoms, out to about the second neighbours, and every method takes the outer ones' part from there. HSE06 and PBEsol take the change from the small supercell to the large one from r²SCAN. Further out, to about 9 Å, the change in the force constants comes from the defect's strain and the pure crystal's third-order constants.", "Each phonon's rate of scattering is the T-matrix's, which holds to all orders for one defect in an endless crystal (after Mingo and others, 2010). It's averaged over the defect's orientations, multiplied by the concentration, and added to the phonon's other rates. A rate that is given for a frequency is a weighted mean over the phonons within about 12% of it, each scaled to it as the fourth power (or within about 20% and as the square, for the pure crystal's). So near a sharp resonance it can be far from the rate at that very frequency. Mass and bonds interfere, so their separate parts don't add up to the whole. A resonance here is a frequency at which one scattering channel's phase shift rises through an odd multiple of π/2, where that channel scatters as strongly as it can. It may be sharp or very broad, and is counted only if the shift goes on by at least 0.1π before it falls back. The shifts are found with the crystal's spectrum smoothed over about 0.2% of its highest frequency, so a resonance that needs a sharper feature of that spectrum, such as a flat band's edge, isn't counted. In 200 tests on coarser grids of frequencies and wavevectors, 96% gave the same result within 3%. In the others the lowest resonance moved by up to 60%, or was found on only one grid.", "The pure crystal was relaxed in each method, at 0 K and with no thermal expansion. HSE06's was relaxed in r²SCAN with the hybrid's change in the forces and stress added, as found in a supercell of 84 atoms.", "Its harmonic force constants come from moving each atom by ±0.02 Å, in r²SCAN in a supercell of 210 atoms. HSE06's and PBEsol's are those, plus the method's own difference from r²SCAN in 84 atoms. Each supercell has one k-point, away from Γ, and a cutoff of 420 eV. The dipoles' long-range part has VASP's Born charges in PBEsol, and the electronic permittivity in r²SCAN from our DFT code. It's multiplied by 1.01 in HSE06 and 0.93 in PBEsol, as fitted to their distant force constants.", "Its third- and fourth-order constants were fitted to the forces in small, randomly shaken supercells, in r²SCAN and in PBEsol. HSE06 has no fit of its own. It takes r²SCAN's, with the third order multiplied by 1.01, the ratio of the two methods' cubic forces in one shaken supercell.", "The conductivity is the lattice's alone, with three-phonon, four-phonon and natural isotope scattering, and is a mean over directions unless one is named. Relaxation times were summed over a mesh of 1,701 wavevectors, except in the three lowest branches, which our own script summed over 6,000 distinct ones that crowd towards Γ. There the three- and four-phonon rates are interpolated, with the three-phonon ones near Γ calculated on meshes two and four times as fine. For longer waves than were calculated, both are taken to fall as the square of the frequency. What the full solution of the Boltzmann equation adds to the relaxation times' result was taken from a mesh of 275 wavevectors, and the tunnelling between branches was added."], "known_error": "This method missed our pass mark against measurements at 300 K. For 11 impurities that give few free carriers, r²SCAN's added thermal resistivity is typically off by a factor of 1.6, either way, where the mark was 1.5. The worst three are off by 2.5 to 3, and the conductivity itself typically by 22%. Of 21 pairs of their samples that differ clearly, 15 are in the right order. A twelfth impurity gave no result. It's much worse for dopants that give free carriers. For five in Si, 3C-SiC and GaN, the measured added resistivity is typically four times r²SCAN's, and can be far more, probably because the carriers' own scattering is left out. So these values aren't those of a crystal with that many free carriers. The change in the force constants is cut off beyond the nearest atoms, in every method alike. Against r²SCAN's own forces for a frozen sound wave, on ten dopants, that put the bonds' part of the scattering off by about 10% in the middle of the acoustic band, and by a typical factor of 1.5 (2.7 at worst) at the lowest frequencies tested, either way. Against published calculations of 12 defects, r²SCAN's added resistivity is within 40% for nine. For three shallow dopants it's about two to four times smaller than theirs, which we haven't explained."}, "results": {"r²SCAN": {"mean_conductivity_at_300_K_without_free_carriers_W_per_m_K": {"pure": 208, "1e17 per cm³": 207, "1e18 per cm³": 201, "1e19 per cm³": 164, "1e20 per cm³": 83.2, "1e21 per cm³": 33.1}, "defects_per_cm3_that_lower_it_by": {"a tenth": 3.5e+18, "half": 5.5e+19}, "with_1e20_defects_per_cm3": {"fall_at_300_K_percent": 60, "added_thermal_resistivity_at_300_K_m_K_per_kW": 7.2, "conductivity_at_300_K_with_part_of_the_scattering_W_per_m_K": {"the change of mass alone": 169, "the change of the bonds alone": 91.0}, "other_conductivities_W_per_m_K": {"across c, at 300 K": {"pure": 143, "with_defects": 62.4}, "along c, at 300 K": {"pure": 337, "with_defects": 125}, "at 200 K": {"pure": 395, "with_defects": 119}, "at 400 K": {"pure": 137, "with_defects": 66.0}, "at 600 K": {"pure": 80.8, "with_defects": 47.7}, "with boundaries that limit free paths to 20 nm, at 300 K": {"pure": 25.1, "with_defects": 18.0}, "with boundaries that limit free paths to 100 nm, at 300 K": {"pure": 66.8, "with_defects": 33.6}, "with boundaries that limit free paths to 1000 nm, at 300 K": {"pure": 143, "with_defects": 51.2}}, "below_which_half_of_the_heat_is_carried_by_relaxation_times_at_300_K": {"frequency_THz": {"pure": 5.0}, "free_path_nm": {"pure": 260}}, "mean_scattering_rates_of_phonons_at_300_K_per_ns": {"2 THz": {"by_the_defects": 3.2, "by_their_mass_alone": 0.051, "by_their_bonds_alone": 2.0, "in_the_pure_crystal": 5.8}, "3 THz": {"by_the_defects": 310, "by_their_mass_alone": 0.46, "by_their_bonds_alone": 56, "in_the_pure_crystal": 13}, "4 THz": {"by_the_defects": 130, "by_their_mass_alone": 1.2, "by_their_bonds_alone": 180, "in_the_pure_crystal": 17}, "6 THz": {"by_the_defects": 93, "by_their_mass_alone": 26, "by_their_bonds_alone": 110, "in_the_pure_crystal": 37}, "8 THz": {"by_the_defects": 120, "by_their_mass_alone": 36, "by_their_bonds_alone": 120, "in_the_pure_crystal": 52}, "12 THz": {"by_the_defects": 120, "by_their_mass_alone": 28, "by_their_bonds_alone": 110, "in_the_pure_crystal": 86}}}, "lowest_resonance": {"frequency_THz": 3.0}, "the_guest's_neighbours": [{"to": "2 Si", "distance_Å": 2.1, "stretching_constant_eV_per_Å2": 17.4}, {"to": "1 Si", "distance_Å": 2.15, "stretching_constant_eV_per_Å2": 12.7}], "N's_neighbours_in_the_pure_crystal": [{"to": "3 Si", "distance_Å": 1.74, "stretching_constant_eV_per_Å2": 15.7}], "principal_stiffnesses_against_moving_that_atom_alone_eV_per_Å2": {"P": [2.2, 29.9, 34.9], "N in the pure crystal": [9.0, 35.3, 41.6]}}, "HSE06": {"mean_conductivity_at_300_K_without_free_carriers_W_per_m_K": {"pure": 207, "1e17 per cm³": 206, "1e18 per cm³": 200, "1e19 per cm³": 162, "1e20 per cm³": 81.2, "1e21 per cm³": 31.5}, "defects_per_cm3_that_lower_it_by": {"a tenth": 3.4e+18, "half": 5.3e+19}, "with_1e20_defects_per_cm3": {"fall_at_300_K_percent": 61, "added_thermal_resistivity_at_300_K_m_K_per_kW": 7.5, "conductivity_at_300_K_with_part_of_the_scattering_W_per_m_K": {"the change of mass alone": 168, "the change of the bonds alone": 87.0}, "other_conductivities_W_per_m_K": {"across c, at 300 K": {"pure": 143, "with_defects": 61.0}, "along c, at 300 K": {"pure": 336, "with_defects": 122}, "at 200 K": {"pure": 391, "with_defects": 114}, "at 400 K": {"pure": 137, "with_defects": 64.9}, "at 600 K": {"pure": 81.0, "with_defects": 47.2}, "with boundaries that limit free paths to 20 nm, at 300 K": {"pure": 25.3, "with_defects": 18.1}, "with boundaries that limit free paths to 100 nm, at 300 K": {"pure": 67.2, "with_defects": 33.4}, "with boundaries that limit free paths to 1000 nm, at 300 K": {"pure": 143, "with_defects": 50.4}}, "below_which_half_of_the_heat_is_carried_by_relaxation_times_at_300_K": {"frequency_THz": {"pure": 5.0}, "free_path_nm": {"pure": 260}}, "mean_scattering_rates_of_phonons_at_300_K_per_ns": {"2 THz": {"by_the_defects": 3.6, "by_their_mass_alone": 0.051, "by_their_bonds_alone": 2.6, "in_the_pure_crystal": 6.0}, "3 THz": {"by_the_defects": 330, "by_their_mass_alone": 0.45, "by_their_bonds_alone": 73, "in_the_pure_crystal": 13}, "4 THz": {"by_the_defects": 180, "by_their_mass_alone": 1.2, "by_their_bonds_alone": 210, "in_the_pure_crystal": 17}, "6 THz": {"by_the_defects": 94, "by_their_mass_alone": 25, "by_their_bonds_alone": 110, "in_the_pure_crystal": 37}, "8 THz": {"by_the_defects": 120, "by_their_mass_alone": 36, "by_their_bonds_alone": 120, "in_the_pure_crystal": 53}, "12 THz": {"by_the_defects": 130, "by_their_mass_alone": 28, "by_their_bonds_alone": 120, "in_the_pure_crystal": 86}}}, "lowest_resonance": {"frequency_THz": 3.0}, "the_guest's_neighbours": [{"to": "2 Si", "distance_Å": 2.1, "stretching_constant_eV_per_Å2": 17.7}, {"to": "1 Si", "distance_Å": 2.16, "stretching_constant_eV_per_Å2": 12.0}], "N's_neighbours_in_the_pure_crystal": [{"to": "3 Si", "distance_Å": 1.73, "stretching_constant_eV_per_Å2": 15.9}], "principal_stiffnesses_against_moving_that_atom_alone_eV_per_Å2": {"P": [2.2, 29.5, 34.0], "N in the pure crystal": [9.1, 35.9, 42.2]}}, "PBEsol": {"mean_conductivity_at_300_K_without_free_carriers_W_per_m_K": {"pure": 165, "1e17 per cm³": 164, "1e18 per cm³": 160, "1e19 per cm³": 133, "1e20 per cm³": 66.9, "1e21 per cm³": 26.2}, "defects_per_cm3_that_lower_it_by": {"a tenth": 4.2e+18, "half": 5.9e+19}, "with_1e20_defects_per_cm3": {"fall_at_300_K_percent": 59, "added_thermal_resistivity_at_300_K_m_K_per_kW": 8.9, "conductivity_at_300_K_with_part_of_the_scattering_W_per_m_K": {"the change of mass alone": 136, "the change of the bonds alone": 72.3}, "other_conductivities_W_per_m_K": {"across c, at 300 K": {"pure": 113, "with_defects": 50.1}, "along c, at 300 K": {"pure": 267, "with_defects": 100}, "at 200 K": {"pure": 306, "with_defects": 91.8}, "at 400 K": {"pure": 110, "with_defects": 53.9}, "at 600 K": {"pure": 65.5, "with_defects": 39.4}, "with boundaries that limit free paths to 20 nm, at 300 K": {"pure": 23.3, "with_defects": 16.7}, "with boundaries that limit free paths to 100 nm, at 300 K": {"pure": 59.0, "with_defects": 30.1}, "with boundaries that limit free paths to 1000 nm, at 300 K": {"pure": 118, "with_defects": 44.2}}, "below_which_half_of_the_heat_is_carried_by_relaxation_times_at_300_K": {"frequency_THz": {"pure": 4.9}, "free_path_nm": {"pure": 210}}, "mean_scattering_rates_of_phonons_at_300_K_per_ns": {"2 THz": {"by_the_defects": 23, "by_their_mass_alone": 0.064, "by_their_bonds_alone": 3.3, "in_the_pure_crystal": 7.8}, "3 THz": {"by_the_defects": 100, "by_their_mass_alone": 0.53, "by_their_bonds_alone": 130, "in_the_pure_crystal": 17}, "4 THz": {"by_the_defects": 160, "by_their_mass_alone": 1.4, "by_their_bonds_alone": 130, "in_the_pure_crystal": 21}, "6 THz": {"by_the_defects": 100, "by_their_mass_alone": 30, "by_their_bonds_alone": 95, "in_the_pure_crystal": 45}, "8 THz": {"by_the_defects": 120, "by_their_mass_alone": 33, "by_their_bonds_alone": 120, "in_the_pure_crystal": 66}, "12 THz": {"by_the_defects": 130, "by_their_mass_alone": 23, "by_their_bonds_alone": 120, "in_the_pure_crystal": 110}}}, "lowest_resonance": {"frequency_THz": 2.3}, "the_guest's_neighbours": [{"to": "2 Si", "distance_Å": 2.1, "stretching_constant_eV_per_Å2": 16.7}, {"to": "1 Si", "distance_Å": 2.18, "stretching_constant_eV_per_Å2": 10.5}], "N's_neighbours_in_the_pure_crystal": [{"to": "3 Si", "distance_Å": 1.74, "stretching_constant_eV_per_Å2": 15.4}], "principal_stiffnesses_against_moving_that_atom_alone_eV_per_Å2": {"P": [1.6, 27.1, 31.4], "N in the pure crystal": [7.8, 33.8, 39.6]}}}, "agreement": "At 300 K, 1e20 of these defects per cm³ lower the mean conductivity by 60% in r²SCAN, 61% in HSE06 and 59% in PBEsol. So the methods roughly agree on the added resistivity, whose largest value is 1.23 times the smallest. Beside that of the N that it replaces, the guest's mean stiffness is 22% lower in r²SCAN, 25% lower in HSE06 and 26% lower in PBEsol. In every method the change of the bonds alone scatters more than that of mass. The lowest resonance is at 3.0 THz in r²SCAN, 3.0 THz in HSE06 and 2.3 THz in PBEsol.", "structure": {"host": {"cell_in_Å": {"r²SCAN": {"a": 7.605, "c": 2.906}, "HSE06": {"a": 7.598, "c": 2.902}, "PBEsol": {"a": 7.626, "c": 2.911}}, "sites_in_r²SCAN": [["Si", "6h", 0.1754, 0.406, 0.25], ["N", "2c", 0.3333, 0.6667, 0.25], ["N", "6h", 0.3303, 0.299, 0.25]], "starting_structure": "a measured one from the Crystallography Open Database"}, "the_guest's_place_in_r²SCAN_as_fractions_of_the_cell": [0.311, 0.304, 0.25], "nearby_atoms_in_r²SCAN_in_Å_from_the_guest_with_x_along_a_and_y_in_the_plane_of_a_and_b": [["P", 0.0, 0.0, 0.0], ["Si", 1.13, -0.55, 1.68], ["Si", 1.13, -0.55, -1.68], ["Si", -1.9, 0.99, 0.0], ["N", -2.36, 0.26, 1.5], ["N", -2.36, 0.26, -1.5], ["N", -1.29, 2.57, 0.0], ["N", 1.25, -2.25, 1.5], ["N", 1.25, -2.25, -1.5], ["N", 0.15, -0.05, -3.0], ["N", 0.15, -0.05, 3.0], ["N", 2.66, 0.19, 1.5], ["N", 2.66, 0.19, -1.5], ["Si", 0.36, 3.1, 0.0], ["N", 1.2, 2.59, 1.44], ["N", 1.2, 2.59, -1.44], ["Si", -1.43, 0.68, -2.92], ["Si", -1.43, 0.68, 2.92]]}, "notes": {"on all the methods": ["These values are for this defect alone, spread at random, with no clusters or precipitates. The higher concentrations may be far more than the crystal can dissolve.", "A charged defect comes with free carriers or with other defects that balance its charge, and their own scattering is left out, as is any heat that carriers conduct. For a shallow dopant, the free carriers can scatter more than the dopant does.", "The charge's pull on the ions is included only within the supercell. In 16 tests in r²SCAN, carrying it on to 11 Å by Coulomb's law typically raised the added resistivity by about 10% (from −4 to +21%), so it's probably a little low here, unless other charges screen that pull. The rates at the lowest frequencies typically rose by half, and at most nearly threefold, while some others fell. In 56 more tests it moved the lowest resonance by over 10% in about a tenth, and at most by a factor of two.", "Scattering by the defect's spin, or by its hopping between equivalent distortions, is left out.", "In r²SCAN the defect has less symmetry in the small supercell than in the large one. So where HSE06 and PBEsol split neighbours or stiffnesses that are alike in r²SCAN, that's probably their small supercell's doing.", "Spin–orbit coupling is left out.", "In r²SCAN, the added resistivity at 1e20 per cm³ changes by 1.3% without the finest mesh of wavevectors, by relaxation times, and by 0.36% if the second neighbours' own force constants come from the strain alone.", "Our conductivity of pure β-Si3N4 is about twice the measured one in r²SCAN and HSE06, and 1.5 times in PBEsol. Li and others (1999) found 69 W/(m K) across c and 180 along it, in single grains of a ceramic, and Tatsumi, Togo and Tanaka (arXiv:1612.08480), who quote that, calculated nearly the same. We haven't explained the gap, though fresh force constants in PBEsol gave our own value again within 5%. So our conductivities, and the shares by which defects lower them, may be much too high.", "The pure crystal's own force constants and scattering rates were calculated once beforehand, in 600 core-hours, which the runs below leave out.", "VASP prints its BRMIX warning once in a charged cell's first, rough run, since that starts from neutral atoms' density. That one is harmless."], "on PBEsol": ["The guest is held so loosely that it would move by 0.18 Å (root mean square) along its softest direction at 300 K, against 0.07 Å in the pure crystal. Harmonic force constants describe that poorly, so these values are rough."]}, "run_times": ["r²SCAN relaxation in VASP (84 atoms): 909 s on 16 vCPUs (Intel Xeon).", "r²SCAN force constants in VASP, 6 runs (84 atoms): 1,138 to 1,370 s each on 16 vCPUs (AMD EPYC, Intel Xeon).", "the change in the force constants, and the supercell's stability, 4 runs: 2 to 3 s each on 4 vCPUs (AMD EPYC, Intel Xeon).", "r²SCAN relaxation in VASP, 2 runs (210 atoms): 1,283 to 1,559 s each on 32 vCPUs (AMD EPYC).", "r²SCAN force constants in VASP, 5 runs (210 atoms): 2,487 to 3,097 s each on 32 vCPUs (AMD EPYC).", "the T-matrix, and the Boltzmann equation in phono3py, 3 runs: 159 to 164 s each on 16 vCPUs (AMD EPYC, Intel Xeon).", "the scattering's phase shifts, for any resonances, 3 runs: 75 to 80 s each on 16 vCPUs (AMD EPYC, Intel Xeon).", "HSE06 relaxation in VASP (84 atoms): 686 s on 32 vCPUs (AMD EPYC).", "HSE06 single point, with the orbitals' phases, in VASP (84 atoms): 282 s on 32 vCPUs (Intel Xeon).", "HSE06 force constants in VASP, 4 runs (84 atoms): 1,122 to 2,274 s each on 32 vCPUs (AMD EPYC, Intel Xeon).", "PBEsol relaxation in VASP (84 atoms): 374 s on 16 vCPUs (AMD EPYC).", "PBEsol force constants in VASP (84 atoms): 2,433 s on 16 vCPUs (AMD EPYC)."]}